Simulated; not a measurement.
{"formula": "NaCuMnSe3", "space_group": "P2_1/m", "property": "relaxed structure and formation energy", "method": {"name": "r²SCAN", "program": "dft", "known_error": "On magnetic metals in our tests, it missed measured formation enthalpies by 0.08 eV per atom and volumes by 2% on average. Its competing phases and elements may have used any of our builds. Put on one zero, their energies agreed within 0.13 meV per atom in nine of ten, but about one magnetic run in fifty ended in another state."}, "notes": ["A learned potential took the relaxation's first steps, and DFT finished it. No distortion of lower symmetry was looked for, except any that an order of spins or orbitals brings, so the crystal may be unstable against one.", "The hull is built from a list of measured and predicted phases of these elements, in the same method. Most of those were relaxed by a learned potential and then loosely by DFT, which in a few left the potential's cell as it was.", "In our tests the cohesive energies of 22 transition metals missed by 0.4 eV per atom on average, and a compound carries its elements' errors in proportion.", "The states at the Fermi level are averaged over about 0.1 eV.", "A label such as Se1 counts that element's sites, in the structure's order.", "Our list of phases has no other structure of this formula, so none was compared.", "Without a U, r²SCAN can turn an insulating sulfide or selenide with moments into a metal, as r²SCAN did GaV₄S₈ in our tests, though most such metals had no gap in HSE06 either.", "r²SCAN can give a metal moments that are too large, or that the real one lacks, and can choose the wrong order."], "structure": {"cell": {"a": 7.982, "b": 3.743, "c": 8.718, "beta": 106.27}, "sites": [["Na", "2e", 0.2061, 0.25, 0.2531], ["Cu", "2e", 0.0741, 0.25, 0.593], ["Mn", "2e", 0.6767, 0.25, 0.1523], ["Se", "2e", 0.1174, 0.25, 0.8781], ["Se", "2e", 0.5445, 0.25, 0.8523], ["Se", "2e", 0.7558, 0.25, 0.4566]], "relaxed_in": "r²SCAN", "before_relaxation": {"source": "a calculated one from the Alexandria database", "space_group": "P2_1/m", "cell": {"a": 7.895, "b": 3.74, "c": 8.876, "beta": 107.63}, "sites": [["Na", "2e", 0.2162, 0.25, 0.2642], ["Cu", "2e", 0.0764, 0.25, 0.5983], ["Mn", "2e", 0.682, 0.25, 0.1562], ["Se", "2e", 0.1155, 0.25, 0.8791], ["Se", "2e", 0.5425, 0.25, 0.8596], ["Se", "2e", 0.7474, 0.25, 0.4513]]}}, "values": {"formation_energy_eV_per_atom": -0.728, "energy_above_hull_meV_per_atom": 18, "cohesive_energy_eV_per_atom": 3.36, "band_gap_eV": 0.0, "states_at_fermi_level_per_eV_per_atom": 0.32, "unenhanced_sommerfeld_coefficient_mJ_per_K2_per_mol_of_atoms": 0.76, "density_g_per_cm3": 5.03, "volume_Å3_per_atom": 20.83, "magnetic_order": "ferromagnetic", "kind_of_order_is_decided_in_this_method": true, "net_moment_μB_per_formula_unit": 3.18, "dimensions_of_bonding": 3, "is_polar": false, "nearest_neighbours_Å": {"Cu–Se": 2.41, "Mn–Se": 2.53, "Na–Se": 3.06}, "neighbours": {"Na": "7 Se at 3.06 to 3.14 Å", "Cu": "4 Se (1 at 2.41, 2 at 2.42 and 1 at 2.49 Å) and 2 Cu at 2.54 Å [CuSe₄ tetrahedron, angles 101 to 118°]", "Mn": "6 Se (1 at 2.53, 3 at 2.55 and 2 at 2.57 Å) [MnSe₆ octahedron, angles 84 to 97°]", "Se1": "1 Cu at 2.41 Å, 2 Mn at 2.55 Å and 3 Na (2 at 3.13 and 1 at 3.14 Å)", "Se2": "3 Mn (1 at 2.53 and 2 at 2.57 Å) and 2 Na at 3.06 Å", "Se3": "3 Cu (2 at 2.42 and 1 at 2.49 Å), 1 Mn at 2.55 Å and 2 Na at 3.09 Å"}, "shortest_distances_of_other_pairs_Å": {"Cu–Mn": 3.15, "Na–Cu": 3.41, "Na–Na": 3.74, "Mn–Mn": 3.74}, "lowest_mixture_of_other_formulas": [{"formula": "CuMn2Se4", "space_group": "Fd-3m", "share_of_atoms": 0.42, "formation_energy_eV_per_atom": -0.651, "structure_is_by_analogy": true}, {"formula": "Na3Cu4Se4", "space_group": "Pbam", "share_of_atoms": 0.293, "formation_energy_eV_per_atom": -0.692, "structure_is_by_analogy": true}, {"formula": "NaMnSe2", "space_group": "R-3m", "share_of_atoms": 0.187, "formation_energy_eV_per_atom": -1.007, "structure_is_by_analogy": true}, {"formula": "Na2Se3", "space_group": "Pnma", "share_of_atoms": 0.1, "formation_energy_eV_per_atom": -0.811, "structure_is_by_analogy": true}], "energy_above_that_mixture_meV_per_atom": 18}, "notes_on_the_results": {"notes": ["Through its 7 Se, Na shares faces with 2 Na, edges with 2 Na, 3 Cu and 4 Mn, and corners with 3 Cu and 6 Mn. Through its 4 Se, Cu shares edges with 3 Na, 2 Cu and 2 Mn, and corners with 3 Na, 2 Cu (Cu–Se–Cu 101°) and 1 Mn. Through its 6 Se, Mn shares edges with 4 Na, 2 Cu and 4 Mn, and corners with 6 Na and 1 Cu.", "The formation energy is relative to bcc Na, fcc Cu, antiferromagnetic δ-Mn (lower in r²SCAN than its usual form) and trigonal Se."]}, "run_times": {"relaxation_and_ground_state": ["The learned potential PET-OMat, first guess at the structure, which DFT may not use (12 atoms): 8 s on 4 vCPUs (Intel Xeon).", "r²SCAN single point (12 atoms, 36 k-points, spin-polarised): 25 s on 4 vCPUs (Intel Xeon).", "r²SCAN single point, 17 runs (spin-polarised): from 11 s (12 atoms, 192 k-points, light settings) to 3.3 min (48 atoms, 96 k-points) on 16 vCPUs, summing to 15 min.", "r²SCAN relaxation, 3 runs (spin-polarised): from 45 s (12 atoms, 168 k-points, 6 steps) to 2.9 min (48 atoms, 40 k-points, 4 steps) on 16 vCPUs (Intel Xeon), summing to 4.6 min.", "r²SCAN single point with band energies (12 atoms, 384 k-points, bands at 261 k-points, spin-polarised): 52 s on 16 vCPUs (AMD EPYC).", "Together these used 5.4 vCPU-hours."]}}